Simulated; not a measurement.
{"formula": "Na3IrF6", "space_group": "P2_1/c", "property": "relaxed structure and formation energy", "method": {"name": "r²SCAN", "program": "our DFT code", "known_error": "On oxides and halides in our tests, it missed measured formation enthalpies by 0.07 eV per atom and volumes by 1% on average. Its competing phases and elements may have used any of our builds. Put on one zero, their energies agreed within 0.13 meV per atom in nine of ten, but about one magnetic run in fifty ended in another state."}, "notes": ["A learned potential took the relaxation's first steps, and DFT finished it. No distortion of lower symmetry was looked for, except any that an order of spins or orbitals brings, so the crystal may be unstable against one.", "The values with spin–orbit coupling rest on a further run, with no atom moved. All the others leave it out. In our tests on six compounds, our DFT code and VASP differed by 0.01 eV per atom on average in the coupling's effect on the formation energy.", "The hull is built from a list of measured and predicted phases of these elements, in the same method. Most of those were relaxed by a learned potential and then loosely by DFT, which in a few left the potential's cell as it was.", "In our tests the cohesive energies of 22 transition metals missed by 0.4 eV per atom on average, and a compound carries its elements' errors in proportion.", "A label such as Na1 counts that element's sites, in the structure's order.", "The formation energy is relative to bcc Na, fcc Ir and F₂ molecules.", "In our tests on compounds of Rh, Ir, Pd, Pt or Au with oxygen or a halogen, the gap in r²SCAN was typically 30 to 50% narrower than HSE06's, which may itself be too wide.", "With spin–orbit coupling a gap in r²SCAN is usually too narrow, so it needn't be nearer the real one than the gap without."], "values": {"formation_energy_eV_per_atom": -2.469, "energy_above_hull_meV_per_atom": 4, "cohesive_energy_eV_per_atom": 4.03, "band_gap_eV": 3.11, "gap_is_direct": true, "least_direct_gap_eV": 3.11, "density_g_per_cm3": 4.92, "volume_Å3_per_atom": 12.67, "magnetic_order": "none", "formation_energy_with_spin_orbit_eV_per_atom": -2.48, "band_gap_with_spin_orbit_eV": 2.82, "least_direct_gap_with_spin_orbit_eV": 2.82, "dimensions_of_bonding": 3, "is_polar": false, "nearest_neighbours_Å": {"Ir–F": 2.01, "Na–F": 2.2}, "neighbours": {"Na1": "6 F (2 at 2.20, 2 at 2.25 and 2 at 2.28 Å) [NaF₆ octahedron, angles 84 to 96°]", "Na2": "8 F at 2.28 to 3.00 Å [1 more F at 3.44 Å]", "Ir": "6 F (2 at 2.01 and 4 at 2.02 Å) [IrF₆ octahedron]", "F1": "1 Ir at 2.01 Å and 4 Na (2 at 2.20 to 2.29 and 2 at 2.62 to 2.76 Å)", "F2": "1 Ir at 2.02 Å and 4 Na (3 at 2.25 to 2.51 and 1 at 3.00 Å)", "F3": "1 Ir at 2.02 Å and 3 Na (2 at 2.28 and 1 at 2.30 Å)"}, "shortest_distances_of_other_pairs_Å": {"Na–Na": 3.17, "Na–Ir": 3.24}, "lowest_mixture_of_other_formulas": [{"formula": "Na2IrF6", "space_group": "P4_2/mnm", "share_of_atoms": 0.675, "formation_energy_eV_per_atom": -2.352, "structure_is_from": "OQMD"}, {"formula": "NaF", "space_group": "Fm-3m", "share_of_atoms": 0.3, "formation_energy_eV_per_atom": -2.951, "structure_is_from": "the Materials Project"}, {"formula": "Ir", "share_of_atoms": 0.025}], "energy_above_that_mixture_meV_per_atom": 4}, "structure": {"cell": {"a": 5.51, "b": 5.787, "c": 9.607, "beta": 124.2}, "sites": [["Na", "2a", 0, 0, 0], ["Na", "4e", 0.2221, 0.0655, 0.7434], ["Ir", "2d", 0.5, 0, 0.5], ["F", "4e", 0.1428, 0.1814, 0.4413], ["F", "4e", 0.249, 0.7126, 0.4235], ["F", "4e", 0.3971, 0.0652, 0.2663]], "relaxed_in": "r²SCAN", "before_relaxation": {"source": "a guess, made by putting other elements into another crystal's structure, and relaxing or resizing it with learned potentials", "space_group": "P2_1/c", "cell": {"a": 5.541, "b": 5.757, "c": 9.672, "beta": 124.34}, "sites": [["Na", "2a", 0, 0, 0], ["Na", "4e", 0.2229, 0.0607, 0.7431], ["Ir", "2d", 0.5, 0, 0.5], ["F", "4e", 0.1454, 0.1838, 0.4423], ["F", "4e", 0.24, 0.716, 0.419], ["F", "4e", 0.4005, 0.0706, 0.2685]]}}, "notes_on_the_results": {"notes": ["Through its 6 F, Na1 shares faces with 2 Na, edges with 4 Na, and corners with 2 Na (Na–F–Na 116°) and 6 Ir. Through its 8 F, Na2 shares faces with 1 Na and 1 Ir, edges with 6 Na and 2 Ir, and corners with 7 Na and 1 Ir. Through its 6 F, Ir shares faces with 2 Na, edges with 4 Na, and corners with 8 Na.", "Another structure of this formula, one from OQMD in space group R-3, lies 15 meV per atom above the crystal.", "The relaxed crystal is itself among the listed phases, one built by analogy with a form of Na₃FeF₆.", "No moments survive from a start with parallel spins.", "The band gap is direct, at Γ."]}, "run_times": {"relaxation_and_ground_state": ["The learned potential PET-MAD, first guess at the structure, which DFT may not use (20 atoms): 14 s on 4 vCPUs (AMD EPYC).", "Our DFT code, r²SCAN single point, 2 runs (20 atoms): 14 s (36 k-points, spin-polarised) and 15 s (24 k-points) on 4 vCPUs (Intel Xeon).", "Our DFT code, r²SCAN single point (20 atoms, 150 k-points): 7 s on 16 vCPUs (AMD EPYC).", "Our DFT code, r²SCAN relaxation (20 atoms, 36 k-points, 5 steps): 7 s on 16 vCPUs (AMD EPYC).", "Our DFT code, r²SCAN single point with band energies (20 atoms, 36 k-points, bands at 91 k-points): 8 s on 16 vCPUs (AMD EPYC).", "Our DFT code, r²SCAN single point with band energies (20 atoms, 36 k-points, bands at 10 k-points): 8 s on 4 vCPUs (AMD EPYC).", "Our DFT code, r²SCAN+SOC single point with band energies, 2 runs (20 atoms, 24 k-points): 7 s (with a search for the band edges over many further k-points) and 8 s (bands at 10 k-points) on 16 vCPUs (AMD EPYC).", "Together these used 13 vCPU-minutes."]}}